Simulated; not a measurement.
{"formula": "CsAgMn2Cl6", "space_group": "C2/c", "property": "orbital make-up of the electronic states", "method": {"name": "r²SCAN+U+rVV10 (U = 1.7 eV on Mn), with Löwdin's projections of the states", "program": "our DFT code", "known_error": "In our tests on eleven compounds of Cr to Ni, VASP's U, which acts on other orbitals than our DFT code's, gave the d states 1 to 9 points more of the valence edge, in one made the lowest empty state another band's, and moved the d states' centre up by up to 0.4 eV and the anion's p down by up to 0.6 in the five where those were compared, while another choice of orbitals often changes a share by 10 to 60% of itself."}, "notes": ["Our DFT code projects the states on free atoms' orbitals, made orthogonal by Löwdin's method, and our own script averages over energy, so counts and shares are approximate.", "A shell's centre is the mean energy of the middle 80% of its filled states, over all its element's atoms, and its marks are the means around their 10% and 90% points. Its count includes its share of the bonds, so a formally empty shell has one too.", "Energies are from the valence-band top, and states are counted down to −12 eV, or −17 for Cs 5p and Cl 3p. A shell may have gaps between its marks, so its centre is a mean and needn't be a level. Weight in a distant band can pull a mark far out, and the centre too.", "The U lowers the filled states of the shell that it acts on and raises the empty ones, so these figures depend on its size.", "The shares of the highest filled and the lowest empty state are means over any states that are degenerate with them. Those within 0.3 eV can differ, since a flatter band nearby can outweigh that state.", "The empty d shell of Cs isn't projected on, so the other atoms' shares take in part of that weight.", "These states are calculated without spin–orbit coupling, which would split Cs 5p.", "The remaining notes are on the crystal's structure and ground state.", "In our tests on five chlorides and bromides, the gap in r²SCAN with a U was up to 1.5 eV too narrow.", "r²SCAN+U+rVV10 can choose the wrong magnetic order, or give one to a crystal that really has none."], "caution": "Some of these results are doubtful; see the notes after them.", "values": {"filled_shells": {"Cs 5p": {"electrons_per_atom": 6.0, "centre_eV": -6.88, "lower_mark_eV": -6.9, "upper_mark_eV": -6.3}, "Ag 4d": {"electrons_per_atom": 9.9, "centre_eV": -1.72, "lower_mark_eV": -3.4, "upper_mark_eV": -0.4}, "Mn 3d": {"electrons_per_atom": 5.2, "centre_eV": -3.13, "lower_mark_eV": -4.4, "upper_mark_eV": -1.1}, "Cl 3p": {"electrons_per_atom": 5.7, "centre_eV": -2.66, "lower_mark_eV": -4.3, "upper_mark_eV": -1.0}}, "shares_within_0.3_eV_of_the_valence_band_top_percent": {"Cl 3p": 49, "Ag 4d": 43, "Mn 3d": 6, "the rest": 2}, "shares_within_0.3_eV_of_the_conduction_band_bottom_percent": {"Mn 3d": 14, "Cl 3p": 7, "the rest": 78}, "shares_of_the_highest_filled_state_percent": {"Cl 3p": 50, "Ag 4d": 43, "Mn 3d": 5, "the rest": 1}, "shares_of_the_lowest_empty_state_percent": {"Cl 3p": 5, "Mn 3d": 5, "the rest": 89}}, "structure": {"cell": {"a": 14.946, "b": 11.911, "c": 6.859, "beta": 114.03}, "sites": [["Cs", "4e", 0, 0.1857, 0.25], ["Ag", "4e", 0, 0.5858, 0.25], ["Mn", "8f", 0.2442, 0.101, 0.9208], ["Cl", "8f", 0.1126, 0.4193, 0.1594], ["Cl", "8f", 0.1482, 0.0196, 0.0988], ["Cl", "8f", 0.1566, 0.2748, 0.7554]], "relaxed_in": "r²SCAN+U+rVV10 (U = 1.7 eV on Mn)", "starting_structure": "a calculated one from the Alexandria database"}, "ground_state": {"method": "r²SCAN+U+rVV10", "program": "our DFT code", "energy_above_hull_meV_per_atom": 59, "magnetic_order": "antiferromagnetic"}, "notes_on_the_results": {"notes": ["The highest energy at which Cs 5p holds most of the states is −6.80 eV, and the next band begins 1.90 eV above that.", "The rest of the states lies in shells that aren't named, such as most elements' outer s, or in no orbital, as between the atoms. At the conduction-band bottom it is so large that the named shells are a poor description. Most metals' empty p shells aren't projected on, so their neighbours' counts and shares take in part of that weight.", "The remaining notes are on the crystal's structure and ground state.", "The crystal's relaxation moved far from the starting structure."]}, "run_times": {"this_property": ["Our DFT code, r²SCAN+U+rVV10 single point with density of states (20 atoms, 36 k-points, 441-point k-mesh for the density of states, spin-polarised): 3.6 min on 16 vCPUs (Intel Xeon)."]}}